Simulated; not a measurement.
{"formula": "SrFeCl4", "space_group": "I4_122", "property": "orbital make-up of the electronic states", "method": {"name": "r²SCAN+U+rVV10 (U = 2.5 eV on Fe), with Löwdin's projections of the states", "program": "our DFT code", "known_error": "In our tests on eleven compounds of Cr to Ni, VASP's U, which acts on other orbitals than our DFT code's, gave the d states 1 to 9 points more of the valence edge, in one made the lowest empty state another band's, and moved the d states' centre up by up to 0.4 eV and the anion's p down by up to 0.6 in the five where those were compared, while another choice of orbitals often changes a share by 10 to 60% of itself."}, "notes": ["Our DFT code projects the states on free atoms' orbitals, made orthogonal by Löwdin's method, and our own script averages over energy, so counts and shares are approximate.", "A shell's centre is the mean energy of the middle 80% of its filled states, over all its element's atoms, and its marks are the means around their 10% and 90% points. Its count includes its share of the bonds, so a formally empty shell has one too.", "Energies are from the valence-band top, and states are counted down to −12 eV, or −17 for Cl 3p. A shell may have gaps between its marks, so its centre is a mean and needn't be a level. Weight in a distant band can pull a mark far out, and the centre too.", "The U lowers the filled states of the shell that it acts on and raises the empty ones, so these figures depend on its size.", "The shares of the highest filled and the lowest empty state are means over any states that are degenerate with them. Those within 0.3 eV can differ, since a flatter band nearby can outweigh that state.", "The rest of the states lies in shells that aren't named, such as most elements' outer s, or in no orbital, as between the atoms. Most metals' empty p shells aren't projected on, so their neighbours' counts and shares take in part of that weight.", "The empty d shell of Sr is projected on for the shares, and not for the counts.", "The d shell of Sr is wide enough to take in part of the neighbours' states, so its weight in the filled states can be too high.", "The remaining notes are on the crystal's structure and ground state.", "In our tests on five chlorides and bromides, the gap in r²SCAN with a U was up to 1.5 eV too narrow.", "r²SCAN+U+rVV10 can choose the wrong magnetic order, or give one to a crystal that really has none.", "With a U, an order of the d orbitals can distort a crystal far more than it really does."], "caution": "The crystal's structure or ground state is in some doubt; see the notes after the results.", "values": {"filled_shells": {"Fe 3d": {"electrons_per_atom": 6.2, "centre_eV": -3.62, "lower_mark_eV": -5.3, "upper_mark_eV": -0.4}, "Cl 3p": {"electrons_per_atom": 5.7, "centre_eV": -2.6, "lower_mark_eV": -4.3, "upper_mark_eV": -1.5}}, "shares_within_0.3_eV_of_the_valence_band_top_percent": {"Fe 3d": 79, "Cl 3p": 18, "Sr 4d": 1, "the rest": 2}, "shares_within_0.3_eV_of_the_conduction_band_bottom_percent": {"Fe 3d": 92, "Cl 3p": 4, "Sr 4d": 1, "the rest": 3}, "shares_of_the_highest_filled_state_percent": {"Fe 3d": 78, "Cl 3p": 20, "the rest": 1}, "shares_of_the_lowest_empty_state_percent": {"Fe 3d": 92, "Cl 3p": 3, "Sr 4d": 2, "the rest": 3}}, "structure": {"cell": {"a": 9.203, "c": 8.214}, "sites": [["Sr", "4a", 0, 0, 0], ["Fe", "4b", 0, 0, 0.5], ["Cl", "16g", 0.0064, 0.1868, 0.3132]], "relaxed_in": "r²SCAN+U+rVV10 (U = 2.5 eV on Fe)", "starting_structure": "a calculated one from the Alexandria database"}, "ground_state": {"method": "r²SCAN+U+rVV10", "program": "our DFT code", "energy_above_hull_meV_per_atom": 78, "magnetic_order": "antiferromagnetic"}, "notes_on_the_results": {"notes": ["The remaining notes are on the crystal's structure and ground state.", "The crystal's relaxation began in space group I4_1/amd with 12 atoms in the primitive cell, and didn't keep that symmetry.", "The electrons with a U may settle in several states, and this is the lowest that a search found in this cell."]}, "run_times": {"this_property": ["Our DFT code, r²SCAN+U+rVV10 single point with density of states, 2 runs (12 atoms, 4×4×4 k-mesh, 9×9×9 k-mesh for the density of states, spin-polarised): 79 s to 2.0 min each on 16 vCPUs (Intel Xeon).", "Of these, the runs added for the analysis of the shells (methods run: r²SCAN+U+rVV10) used 21 vCPU-minutes.", "Of these, the runs added for the analysis of the band edges (methods run: r²SCAN+U+rVV10) used 32 vCPU-minutes.", "A calculation may also rest on runs that weren't added for it."]}}